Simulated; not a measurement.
{"material": "amorphous Nb₇₂Ti₁₂Bi₉Zr₇ oxide", "family": "optical oxide films and glasses", "design": {"base": "Nb", "second": "Ti", "second_percent": 12, "third": "Bi", "third_percent": 9, "fourth": "Zr", "fourth_percent": 7}, "nominal_atomic_percent": {"Bi": 2.71, "Nb": 21.72, "O": 69.83, "Ti": 3.62, "Zr": 2.11}, "method": "The learned potential PET-MAD-S 1.6 cooled 6 melts of about 98 atoms (starting temperature 3400 to 4000 K) at 75 to 87 K/ps, with its pressure corrected to DFT's, to 45% of their starting temperature, and then to 300 K in a few ps. r²SCAN+rVV10 then relaxed each glass's atoms and volume at 0 K. Springs kept the hot anions from pairing. So fast a quench leaves more disorder than a real glass has, and the composition may really crystallise or unmix. VASP then calculated the cells in r²SCAN+rVV10 at one k-point, without spin. A cell counts as relaxed if no force is over 0.15 eV/Å. A learned potential proposes how the ions follow a strain or a field, and directions in which it slides are pinned. That can leave one cell's modulus a fifth too high. The moduli are Voigt's averages, an upper bound. Neighbours are counted within 1.32 times the cation's usual distance to its three nearest anions, and their means are over the cations. The mean bond length averages each kind of bond's median. The formation energy is from the elements' crystals and molecules, whose runs had their own cutoff and k-meshes, with no correction. The electrons' responses are plain r²SCAN's. The spectrum is of independent electrons on a finer mesh, with the empty bands raised by HSE06's shift. Tauc's line is fitted where α is 30,000 to 200,000 per cm, and no gap is given where it ends well below the cells' lowest transitions. The index is at 633 nm, from ε∞ in a finite field, with that spectrum's dispersion.", "check_against_measurements": {"summary": "Against measurements on dense films and bulk glasses of oxides and oxynitrides, this method's mean error, and its root-mean-square error in a change, were: density 1% low and 5% (45 cases); Young's modulus 18% low and 21% (29 cases); index 1% high and 3% (34 cases); dielectric constant κ 3% low and 37% (76 cases); Tauc gap 13% low and 23% (31 cases, and 1 with no value). Over amorphous materials of all sorts, they were 1% high and 2% for 50 bond lengths, and 1% high and 13% for 53 coordination numbers. No formation energy or thermal conductivity was compared.", "properties": {"density": {"bar": "met", "least_change_taken_as_resolved": "12%"}, "Young's modulus": {"bar": "missed, with an error in a change of 21% (23% among films), against a bar of 11% and 64% for predicting no change", "least_change_taken_as_resolved": "26%"}, "refractive index": {"bar": "missed, with an error in a change of 4.1% among films, against a bar of 3.5% and 19% for predicting no change", "least_change_taken_as_resolved": "7%"}, "dielectric constant κ": {"bar": "missed, with an error in a change of 37% (45% among films), against a bar of 15% and 90% for predicting no change", "least_change_taken_as_resolved": "57%"}, "Tauc gap": {"bar": "missed, with an error in a change of 23%, against a bar of 9% and 39% for predicting no change", "least_change_taken_as_resolved": "26%"}, "mean bond length": {"bar": "missed, with an error in a change of 2.7% among films, against a bar of 2% and 22% for predicting no change", "least_change_taken_as_resolved": "4%"}, "mean coordination number": {"bar": "missed, with an error in a change of 13% (15% among films), against a bar of 10% and 69% for predicting no change", "least_change_taken_as_resolved": "17%"}}}, "density_g_per_cm3": {"mean": 4.639, "standard_error": 0.082, "cells": 6}, "youngs_modulus_gpa": {"mean": 69.56, "standard_error": 2.6, "cells": 6}, "refractive_index": {"mean": 2.189, "standard_error": 0.023, "cells": 4}, "static_dielectric_constant": {"mean": 22.935, "standard_error": 1.287, "cells": 4}, "tauc_gap_ev": {"mean": 4.202, "standard_error": 0.048, "cells": 4}, "mean_coordination": {"mean": 5.567, "standard_error": 0.069, "cells": 6}, "mean_bond_length_angstrom": {"mean": 2.002, "standard_error": 0.011, "cells": 6}, "formation_energy_ev_per_atom": {"mean": -2.843, "standard_error": 0.011, "cells": 6}, "reuss_lower_bound_on_youngs_modulus_gpa": 61.874, "neighbours": {"Bi": {"O": {"number": 5.875, "median_distance_angstrom": 2.376}}, "Nb": {"O": {"number": 5.539, "median_distance_angstrom": 1.958}}, "O": {"Bi": {"number": 0.228, "median_distance_angstrom": 2.376}, "Nb": {"number": 1.721, "median_distance_angstrom": 1.958}, "Ti": {"number": 0.274, "median_distance_angstrom": 1.891}, "Zr": {"number": 0.182, "median_distance_angstrom": 2.114}}, "Ti": {"O": {"number": 5.136, "median_distance_angstrom": 1.891}}, "Zr": {"O": {"number": 6.25, "median_distance_angstrom": 2.114}}}, "spectrum": {"note": "Near and below the gap it includes the defect states that so fast a quench leaves.", "photon_energy_ev": [3.2, 3.7, 4.2, 4.7, 5.2, 5.7, 6.2, 6.7, 7.2], "epsilon_2": [0.0, 0.0, 0.045, 0.954, 3.449, 5.555, 6.264, 6.031, 5.494]}, "notes_on_the_results": {"remarks": ["HSE06's highest filled and lowest empty levels at Γ, which may be a defect's, lie 4.20, 4.33, 4.09, 3.96 eV apart in the cells. It puts the six levels on each side of the gap 1.04 eV further apart, on average, than r²SCAN does.", "Tauc's line is fitted to the cells' mean r²SCAN spectrum of independent electrons, raised by that much, where α is 30,000 to 200,000 cm⁻¹. α first reaches 10,000 cm⁻¹ at 4.35 eV and 100,000 cm⁻¹ at 4.80 eV.", "The cells' own indices are 2.189, 2.167, 2.252, 2.146, and those cells' mean density is 4.673 g/cm³."]}, "run_times": ["melt and quench on the learned potential PET-MAD-S 1.6 (with VASP's single points, to correct its pressure), 6 runs (96 to 100 atoms): 4,940 to 8,514 s each on 4 vCPUs (AMD EPYC, Intel Xeon).", "r²SCAN+rVV10 relaxation in VASP, 6 runs (96 to 100 atoms): 373 to 3,904 s each on 16 vCPUs (AMD EPYC, Intel Xeon).", "r²SCAN response to a field in VASP, 4 runs (96 to 100 atoms): 2,421 to 4,900 s each on 16 vCPUs (AMD EPYC, Intel Xeon).", "r²SCAN response to a field in VASP (again, by damped steps, as the Born charges had missed their sum rule), 3 runs (96 to 100 atoms): 5,346 to 8,415 s each on 16 vCPUs (AMD EPYC, Intel Xeon).", "r²SCAN+rVV10 force constants in VASP, 4 runs (96 to 100 atoms): 637 to 1,127 s each on 16 vCPUs (AMD EPYC, Intel Xeon).", "r²SCAN+rVV10 elastic constants in VASP, 6 runs (96 to 100 atoms): 1,340 to 1,850 s each on 16 vCPUs (AMD EPYC, Intel Xeon).", "HSE06 levels in VASP, 4 runs (96 to 100 atoms): 147 to 383 s each on 16 vCPUs (AMD EPYC, Intel Xeon).", "r²SCAN optical spectrum in VASP, 4 runs (96 to 100 atoms): 785 to 1,352 s each on 16 vCPUs (AMD EPYC, Intel Xeon)."]}